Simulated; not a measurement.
{"formula": "K2O", "space_group": "Fm-3m", "property": "relaxed structure and ground state", "method": {"name": "PBE+D3", "program": "dft", "in_general": "The crystal is relaxed with density functional theory in a plane-wave PAW code, using PBE+D3, with spin. That is PBE, a GGA functional, with the D3(BJ) correction for dispersion forces. DFT starts from a learned potential's guess (PET-MAD or PET-OMat) where that lies near the starting structure, and from the starting structure too where the guess goes far. A few collinear magnetic orders are tried wherever a moment survives, and the relaxation keeps the starting symmetry unless such an order lowers it. All this is at 0 K, for perfectly ordered crystals, without zero-point energy, spin–orbit coupling or a Hubbard U."}, "values": {"volume_Å3_per_atom": 21.47, "density_g_per_cm3": 2.43, "formation_energy_eV_per_atom": -1.146, "band_gap_eV": 1.9, "least_direct_gap_eV": 2.42, "magnetic_order": "none"}, "structure": {"cell": {"a": 6.363}, "sites": [["K", "8c", 0.25, 0.25, 0.25], ["O", "4a", 0, 0, 0]], "relaxed_in": "PBE+D3", "starting_structure": "a measured one from the Crystallography Open Database", "before_relaxation": {"space_group": "Fm-3m", "cell": {"a": 6.436}, "sites": [["K", "8c", 0.25, 0.25, 0.25], ["O", "4a", 0, 0, 0]]}}, "measured": ["Measured at an unlisted temperature: a = 6.436 Å (Zintl et al., Zeitschrift für Elektrochemie und angewandte physikalische Chemie 40, 588, 1934; COD 1010878). Cells that old were often given in kX units, and so may be 0.2% too short. The relaxed volume is 3.4% smaller."], "notes_on_the_results": {"notes": ["Relaxed K₂O: space group Fm-3m, 3 atoms in the primitive cell, 21.47 Å³ per atom, 2.43 g/cm³", "Neighbours: K has 4 O at 2.76 Å [KO₄ tetrahedron]. O has 8 K at 2.76 Å [OK₈ cube]. The shortest K–K distance is 3.18 Å.", "Formation energy: −1.146 eV per atom, from bcc K (space group Im-3m) and O₂ molecules.", "Magnetism: no moments survive from a start with parallel spins.", "Band gap (PBE+D3): 1.90 eV, indirect, from X to Γ. The least direct gap is 2.42 eV, at Γ."]}, "run_times": {"this_calculation": ["PBE+D3 single point, 2 runs (3 atoms): 4 s (9×9×9 k-mesh) and 6 s (5×5×5 k-mesh, spin-polarised) on 4 vCPUs (AMD EPYC).", "PBE+D3 relaxation (3 atoms, 5×5×5 k-mesh, 2 steps): 5 s on 4 vCPUs (AMD EPYC).", "PBE+D3 single point with band energies, 3 runs (3 atoms, 5×5×5 k-mesh): from 5 s (bands at 12 k-points) to 6 s (bands at 48 k-points) on 4 vCPUs (Intel Xeon), summing to 16 s.", "s-dftd3, D3 dispersion energies at several volumes (3 atoms): 1 s on 4 vCPUs (AMD EPYC).", "Together these used 2.1 vCPU-minutes."]}}